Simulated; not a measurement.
{"formula": "K3Cu3Th2S7", "space_group": "Cmcm", "property": "relaxed structure and ground state", "method": {"name": "optB86b-vdW", "program": "VASP 6.6.1", "in_general": "The crystal is relaxed with density functional theory in VASP, a plane-wave PAW code, using optB86b-vdW, a nonlocal van der Waals functional, with spin. DFT starts from a learned potential's guess (PET-MAD or PET-OMat) where that lies near the starting structure, and from the starting structure too where the guess goes far. A few collinear magnetic orders are tried wherever a moment survives, and the relaxation keeps the starting symmetry unless such an order lowers it. All this is at 0 K, for perfectly ordered crystals, without zero-point energy, spin–orbit coupling or a Hubbard U. VASP gives the energies, forces and stresses, and our own optimiser moves the atoms and the cell, with the stress corrected for the finite cutoff.", "caveats": ["Its structure was published in Pbcn, which lies within 0.1 Å of Cmcm, the group used here."]}, "notes": ["Thorium has no stable isotope, so this crystal is radioactive."], "structure": {"cell": {"a": 4.035, "b": 13.991, "c": 24.558}, "sites": [["K", "4c", 0, 0.0684, 0.25], ["K", "8f", 0, 0.454, 0.5615], ["Cu", "4c", 0, 0.3408, 0.25], ["Cu", "8f", 0, 0.2633, 0.0378], ["Th", "8f", 0, 0.1899, 0.6419], ["S", "4c", 0, 0.7469, 0.25], ["S", "8f", 0, 0.1398, 0.5318], ["S", "8f", 0, 0.1796, 0.1207], ["S", "8f", 0, 0.4375, 0.1728]], "relaxed_in": "optB86b-vdW", "starting_structure": "a calculated one from the Materials Project", "before_relaxation": {"space_group": "Cmcm", "cell": {"a": 4.068, "b": 14.262, "c": 24.76}, "sites": [["K", "4c", 0, 0.0692, 0.25], ["K", "8f", 0, 0.4539, 0.5622], ["Cu", "4c", 0, 0.3406, 0.25], ["Cu", "8f", 0, 0.2633, 0.0376], ["Th", "8f", 0, 0.1908, 0.6419], ["S", "4c", 0, 0.7488, 0.25], ["S", "8f", 0, 0.1426, 0.5326], ["S", "8f", 0, 0.1825, 0.12], ["S", "8f", 0, 0.4334, 0.1726]]}}, "values": {"volume_Å3_per_atom": 23.1, "density_g_per_cm3": 4.77, "formation_energy_eV_per_atom": -1.406, "band_gap_eV": 1.39, "least_direct_gap_eV": 1.39, "magnetic_order": "none"}, "measured": ["Measured at an unlisted temperature, in space group Pbcn: a = 4.051 Å, b = 14.023 Å and c = 24.633 Å (Selby et al., Inorganic Chemistry, 2005; COD 4309517). The relaxed volume is 0.9% smaller. The relaxed crystal is more symmetric than the measured one: its atoms are displaced by up to 0.06 Å. The measured crystal has twice as many atoms in its primitive cell."], "notes_on_the_results": {"notes": ["Relaxed K₃Cu₃Th₂S₇: space group Cmcm, 30 atoms in the primitive cell, 23.10 Å³ per atom, 4.77 g/cm³", "Neighbours: K1 has 8 S (2 at 3.21, 4 at 3.32 and 2 at 3.54 Å). K2 has 7 S at 3.11 to 3.37 Å and 1 K at 3.28 Å. Cu1 has 4 S (2 at 2.33 and 2 at 2.41 Å) and 4 Th at 3.36 Å [CuS₄ tetrahedron]. Cu2 has 4 S (1 at 2.35, 1 at 2.43 and 2 at 2.44 Å), 2 Cu at 2.77 Å and 2 Th at 3.32 Å [CuS₄ tetrahedron, angles 105 to 112°]. Th has 6 S (2 at 2.77, 1 at 2.79 and 3 at 2.80 Å) and 4 Cu (2 at 3.32 and 2 at 3.36 Å) [ThS₆ octahedron, angles 87 to 96°]. S1 has 2 Cu at 2.41 Å (114° apart), 2 Th at 2.80 Å and 2 K at 3.21 Å. S2 has 3 Cu (1 at 2.43 and 2 at 2.44 Å), 1 Th at 2.79 Å and 4 K (2 at 3.32 and 2 at 3.37 Å). S3 has 1 Cu at 2.35 Å, 2 Th at 2.77 Å and 3 K (2 at 3.11 and 1 at 3.54 Å). S4 has 1 Cu at 2.33 Å, 2 Th at 2.80 Å and 3 K (1 at 3.13 and 2 at 3.32 Å). The shortest K–Cu distance is 3.62 Å.", "Formation energy: −1.406 eV per atom, from bcc K (space group Im-3m), fcc Cu (space group Fm-3m), fcc Th (space group Fm-3m) and orthorhombic S₈ (space group Fddd).", "Magnetism: no moments survive from a start with parallel spins.", "Band gap (optB86b-vdW): 1.39 eV, direct, at the zone-boundary point k = (0, 1, 0). Here k is in the reciprocal axes of the conventional cell."]}, "run_times": {"this_calculation": ["The learned potential PET-MAD, first guess at the structure, which DFT may not use (30 atoms): 20 s on 4 vCPUs (AMD EPYC).", "VASP, optB86b-vdW single point, 2 runs (30 atoms): 3.7 min (12 k-points, spin-polarised, light settings) and 11 min (40 k-points) on 32 vCPUs (Intel Xeon).", "The learned potential PET-OMat, finite-difference Hessian to precondition DFT's relaxation (30 atoms): 10 s on 4 vCPUs (Intel Xeon).", "VASP, optB86b-vdW relaxation (30 atoms, 12 k-points, 4 steps): 14 min on 32 vCPUs (Intel Xeon).", "VASP, optB86b-vdW single point with band energies (30 atoms, 20 k-points, bands at 59 k-points): 26 min on 32 vCPUs (Intel Xeon).", "Together these used 29 vCPU-hours."]}}